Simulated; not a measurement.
{"formula": "MnSO4", "space_group": "Cmcm", "property": "effective masses", "method": {"name": "r²SCAN+U without spin–orbit coupling or phonons, as the bare bands' conductivity masses, averaged over each edge's carriers at 300 K", "program": "The DFT code and BoltzTraP2 26.3.1"}, "notes": ["A carrier's mass is the harmonic mean over directions.", "The distance to the next band is the least at one k-point, among the states within 0.1 eV of the edge.", "The moments are held in their order, which a real crystal may have lost at 300 K. Another order, even of nearly the same energy, can halve or double a heavy mass.", "These masses can depend strongly on the U, and with the same U two codes differed by a quarter in one of our tests. Real carriers in such a crystal may hop as small polarons, which are left out.", "Coordinates of k are in the reciprocal axes of the conventional cell.", "The remaining notes are on the crystal's structure and ground state.", "In our tests on oxides of divalent Mn or Ni, the gap in r²SCAN with a U was mostly too narrow, by up to 1.8 eV.", "r²SCAN+U can choose the wrong magnetic order, or give one to a crystal that really has none."], "caution": "Some of these results are doubtful; see the notes after them.", "structure": {"cell": {"a": 5.287, "b": 8.078, "c": 6.827}, "sites": [["Mn", "4a", 0, 0, 0], ["S", "4c", 0, 0.3535, 0.25], ["O", "8f", 0, 0.2543, 0.0711], ["O", "8g", 0.2301, 0.4621, 0.25]], "relaxed_in": "r²SCAN+U (U = 1.7 eV on Mn)", "starting_structure": "a measured one from the Crystallography Open Database"}, "values": {"electron_mass_mₑ": 0.56, "electron_masses_by_direction_mₑ": {"along a": 0.46, "along b": 0.6, "along c": 0.63}, "electron_density_of_states_mass_mₑ": 0.54, "effective_density_of_conduction_states_at_300_K_per_cm3": 1e+19, "conduction_bottom_at": "Γ", "distance_to_the_next_conduction_band_of_its_spin_eV": 0.24, "hole_mass_mₑ": 5.3, "hole_masses_by_direction_mₑ": {"along a": 3.5, "along b": 4.6, "along c": 14}, "hole_density_of_states_mass_mₑ": 14, "effective_density_of_valence_states_at_300_K_per_cm3": 1.4e+21, "valence_top_at": "zone-boundary point k = (0.5, 0.5, 0.5)", "distance_to_the_next_valence_band_of_its_spin_eV": 0.04}, "ground_state": {"method": "r²SCAN+U", "program": "dft", "energy_above_hull_meV_per_atom": 0, "magnetic_order": "antiferromagnetic"}, "notes_on_the_results": {"notes": ["The remaining notes are on the crystal's structure and ground state.", "In rougher runs, whose k-points may differ, another magnetic order has nearly the lowest one's energy, and a gap in r²SCAN+U that is about 0.6 eV narrower."], "on_the_method": {"known_error": "We have no test on magnets or on bands as narrow as its holes', whose masses depend strongly on the functional and the U, and whose real carriers often hop as small polarons."}}, "run_times": {"this_property": ["r²SCAN+U single point with band energies, 6 runs (12 atoms, 288 k-points, spin-polarised): from 13 s (bands at 1 k-point) to 41 s (bands at 320 k-points) on 16 vCPUs, summing to 2.9 min.", "BoltzTraP2, band interpolation and Boltzmann transport (12 atoms, 8 bands, 627 irreducible k-points): 9 s on 4 vCPUs (Intel Xeon).", "Together these used 48 vCPU-minutes."]}}